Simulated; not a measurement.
{"formula": "GdMn2O5", "space_group": "Pbam", "property": "relaxed structure and formation energy", "method": {"name": "r²SCAN+U (U = 1.7 eV on Mn)", "program": "dft", "known_error": "On oxides and halides with a U in our tests, it missed measured formation enthalpies by 0.03 eV per atom and volumes by 1% on average. Its competing phases and elements may have used any of our builds. Put on one zero, their energies agreed within 0.13 meV per atom in nine of ten, but about one magnetic run in fifty ended in another state."}, "notes": ["A learned potential took the relaxation's first steps, and DFT finished it. No distortion of lower symmetry was looked for, except any that an order of spins or orbitals brings, so the crystal may be unstable against one.", "The hull is built from a list of measured and predicted phases of these elements, in the same method. Most of those were relaxed by a learned potential and then loosely by DFT, which in a few left the potential's cell as it was.", "The energies of the metals with a U, and of O₂, F₂ and Cl₂, each have a shift that is fitted to measured formation enthalpies.", "A label such as Mn1 counts that element's sites, in the structure's order.", "The formation energy is relative to ferromagnetic hcp Gd, Mn's fitted energy and O₂'s fitted energy.", "Our list of phases has no other structure of this formula, so none was compared.", "Its gap is called direct or indirect in the zone of the magnetic cell, which is twice as large as the crystal's primitive cell and folds its bands.", "In our tests on oxides, the gap in r²SCAN with a U missed measured ones by 0.5 eV on average, and was about as often too wide as too narrow.", "r²SCAN+U can choose the wrong magnetic order, or give one to a crystal that really has none."], "caution": "Some of these results are doubtful; see the notes after them.", "values": {"formation_energy_eV_per_atom": -2.639, "energy_above_hull_meV_per_atom": 0, "band_gap_eV": 1.78, "gap_is_direct": false, "least_direct_gap_eV": 1.81, "density_g_per_cm3": 6.43, "volume_Å3_per_atom": 11.2, "magnetic_order": "antiferromagnetic", "kind_of_order_is_decided_in_this_method": true, "net_moment_μB_per_formula_unit": 0.0, "dimensions_of_bonding": 3, "is_polar": false, "nearest_neighbours_Å": {"Mn–O": 1.87, "Gd–O": 2.35}, "neighbours": {"Gd": "8 O at 2.35 to 2.49 Å", "Mn1": "6 O (2 at 1.87, 2 at 1.92 and 2 at 1.93 Å) [MnO₆ octahedron, angles 82 to 97°]", "Mn2": "5 O (2 at 1.91, 2 at 1.93 and 1 at 2.05 Å) [MnO₅ square pyramid]", "O1 and O2": "2 Mn at 1.93 Å (96 to 98° apart) and 2 Gd at 2.35 to 2.43 Å", "O3": "3 Mn (2 at 1.87 and 1 at 2.05 Å)", "O4": "2 Mn at 1.91 and 1.92 Å (123° apart) and 2 Gd at 2.38 and 2.49 Å"}, "shortest_distances_of_other_pairs_Å": {"Mn–Mn": 2.78, "Gd–Mn": 3.31, "Gd–Gd": 3.58}, "lowest_mixture_of_other_formulas": [{"formula": "Gd2Mn2O7", "space_group": "Fd-3m", "share_of_atoms": 0.688, "formation_energy_eV_per_atom": -2.83, "structure_is_by_analogy": true}, {"formula": "Mn2O3", "space_group": "Pbca", "share_of_atoms": 0.312, "formation_energy_eV_per_atom": -2.018, "structure_is_from": "the Materials Project"}], "energy_above_that_mixture_meV_per_atom": -63}, "measured": ["Measured at an unlisted temperature: a = 7.353 Å, b = 8.537 Å and c = 5.681 Å (Ferroelectrics 280, 131, 2002; COD 1531543). The relaxed volume is 0.5% larger. In the measured cell, the relaxed fractional coordinates put every atom within 0.07 Å of its measured place.", "The measured magnetic order of its Mn atoms is antiferromagnetic, collinear, doubling the 7.4 Å axis (quoted by Khannanov et al., arXiv:1610.06505, 2016).", "A real order can be non-collinear, or repeat over a longer distance than any of the few arrangements that are calculated.", "Measured: density 6.46 g/cm³ (X-ray).", "Measured: volume 11.14 Å³/atom (diffraction)."], "structure": {"cell": {"a": 7.352, "b": 8.552, "c": 5.701}, "sites": [["Gd", "4g", 0.1388, 0.3281, 0], ["Mn", "4e", 0, 0, 0.2558], ["Mn", "4h", 0.0881, 0.6501, 0.5], ["O", "4f", 0, 0.5, 0.2741], ["O", "4g", 0.1605, 0.0542, 0], ["O", "4h", 0.1513, 0.0657, 0.5], ["O", "8i", 0.1029, 0.7943, 0.2454]], "relaxed_in": "r²SCAN+U (U = 1.7 eV on Mn)", "before_relaxation": {"source": "a measured one from the Crystallography Open Database", "space_group": "Pbam", "cell": {"a": 7.353, "b": 8.537, "c": 5.681}, "sites": [["Gd", "4g", 0.1395, 0.3284, 0], ["Mn", "4e", 0, 0, 0.2551], ["Mn", "4h", 0.0882, 0.6482, 0.5], ["O", "4f", 0, 0.5, 0.2697], ["O", "4g", 0.1526, 0.0514, 0], ["O", "4h", 0.1454, 0.0644, 0.5], ["O", "8i", 0.1006, 0.7924, 0.245]]}}, "notes_on_the_results": {"notes": ["Through its 8 O, Gd shares edges with 3 Gd and 6 Mn, and corners with 2 Gd and 4 Mn. Through its 6 O, Mn1 shares edges with 4 Gd and 2 Mn, and corners with 4 Mn (Mn–O–Mn 123 to 132°). Through its 5 O, Mn2 shares edges with 2 Gd and 1 Mn, and corners with 4 Gd and 4 Mn (Mn–O–Mn 123 to 132°).", "The relaxed crystal is itself among the listed phases, one from the Materials Project, and the Materials Project or the COD lists a sample in its space group.", "Occupations of the d shells' natural orbitals, out of 1 for each spin, with U = 1.7 eV on Mn: Mn1, majority 0.99 × 3, 0.51, 0.48 and minority 0.33, 0.31, 0.13, 0.12, 0.11; Mn2, majority 1.00, 0.99 × 2, 0.96, 0.46 and minority 0.26, 0.13, 0.09, 0.08 × 2.", "The electrons with a U may settle in several states, and this is the lowest that a search found in this cell."]}, "run_times": {"relaxation_and_ground_state": ["The learned potential PET-OMat, first guess at the structure, which DFT may not use (32 atoms): 13 s on 4 vCPUs (AMD EPYC).", "r²SCAN+U single point, 5 runs (32 atoms, spin-polarised): from 28 s (24 k-points, light settings) to 2.6 min (120 k-points) on 4 vCPUs, summing to 5.7 min.", "r²SCAN+U single point (64 atoms, 12 k-points, spin-polarised, light settings): 24 s on 16 vCPUs (AMD EPYC).", "r²SCAN+U search for the lowest filling of the orbitals, 2 runs (spin-polarised, light settings): 60 s (32 atoms, 8 k-points) and 4.4 min (64 atoms, 6 k-points) on 4 vCPUs.", "r²SCAN+U relaxation (32 atoms, 24 k-points, spin-polarised, 6 steps): 29 s on 16 vCPUs (AMD EPYC).", "r²SCAN+U single point, 13 runs (32 atoms, 24 k-points, spin-polarised, light settings): 34 to 59 s each on 4 vCPUs (AMD EPYC), summing to 9.3 min.", "r²SCAN+U single point, 54 runs (spin-polarised): from 10 s (32 atoms, 24 k-points, light settings) to 2.0 min (64 atoms, 60 k-points) on 16 vCPUs (AMD EPYC), summing to 17 min.", "r²SCAN+U relaxation, 2 runs (spin-polarised, 5 steps): 28 s (32 atoms, 24 k-points) and 43 s (64 atoms, 12 k-points) on 16 vCPUs (AMD EPYC).", "r²SCAN+U single point with band energies, 2 runs (64 atoms, 60 k-points, spin-polarised): 2.3 min (bands at 23 k-points) and 2.7 min (bands at 34 k-points) on 16 vCPUs (AMD EPYC).", "Together these used 7.8 vCPU-hours."]}}